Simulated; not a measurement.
{"formula": "CaRhF6", "space_group": "C2/m", "property": "relaxed structure and formation energy", "method": {"name": "r²SCAN", "program": "dft", "known_error": "On oxides and halides in our tests, it missed measured formation enthalpies by 0.07 eV per atom and volumes by 1% on average. Its competing phases and elements may have used any of our builds. Put on one zero, their energies agreed within 0.13 meV per atom in nine of ten, but about one magnetic run in fifty ended in another state."}, "notes": ["A learned potential took the relaxation's first steps, and DFT finished it. No distortion of lower symmetry was looked for, except any that an order of spins or orbitals brings, so the crystal may be unstable against one.", "The hull is built from a list of measured and predicted phases of these elements, in the same method. Most of those were relaxed by a learned potential and then loosely by DFT, which in a few left the potential's cell as it was.", "In our tests the cohesive energies of 22 transition metals missed by 0.4 eV per atom on average, and a compound carries its elements' errors in proportion.", "A label such as F1 counts that element's sites, in the structure's order.", "The formation energy is relative to fcc Ca, fcc Rh and F₂ molecules.", "Its gap is called direct or indirect in the zone of the magnetic cell, which is twice as large as the crystal's primitive cell and folds its bands.", "The calculation leaves out spin–orbit coupling, which is strong on Rh, and can change or remove the moments, and with them the order and any gap.", "r²SCAN can choose the wrong magnetic order, or give one to a crystal that really has none."], "caution": "Some of these results are doubtful; see the notes after them.", "structure": {"cell": {"a": 9.733, "b": 5.849, "c": 5.594, "beta": 125.82}, "sites": [["Ca", "2a", 0, 0, 0], ["Rh", "2d", 0, 0.5, 0.5], ["F", "4i", 0.27, 0, 0.3917], ["F", "8j", 0.0613, 0.2708, 0.7856]], "relaxed_in": "r²SCAN", "before_relaxation": {"source": "a calculated one from the Alexandria database", "space_group": "C2/m", "cell": {"a": 7.658, "b": 6.279, "c": 5.262, "beta": 113.53}, "sites": [["Ca", "2a", 0, 0, 0], ["Rh", "2d", 0, 0.5, 0.5], ["F", "4i", 0.2359, 0, 0.4551], ["F", "8j", 0.0761, 0.2842, 0.79]]}}, "values": {"formation_energy_eV_per_atom": -2.665, "energy_above_hull_meV_per_atom": 7, "cohesive_energy_eV_per_atom": 4.26, "band_gap_eV": 0.51, "gap_is_direct": true, "least_direct_gap_eV": 0.51, "density_g_per_cm3": 3.31, "volume_Å3_per_atom": 16.14, "magnetic_order": "antiferromagnetic", "kind_of_order_is_decided_in_this_method": true, "net_moment_μB_per_formula_unit": 0.0, "dimensions_of_bonding": 3, "is_polar": false, "nearest_neighbours_Å": {"Rh–F": 1.89, "Ca–F": 2.23}, "neighbours": {"Ca": "6 F (2 at 2.23 and 4 at 2.27 Å) [CaF₆ octahedron]", "Rh": "6 F (4 at 1.89 and 2 at 1.95 Å) [RhF₆ octahedron]", "F1": "1 Rh at 1.95 Å and 1 Ca at 2.23 Å", "F2": "1 Rh at 1.89 Å and 1 Ca at 2.27 Å"}, "shortest_distances_of_other_pairs_Å": {"Ca–Rh": 3.95}, "lowest_mixture_of_other_formulas": [{"formula": "Ca2RhF8", "space_group": "C2/m", "share_of_atoms": 0.458, "formation_energy_eV_per_atom": -3.094, "structure_is_from": "Alexandria"}, {"formula": "CaRhF7", "space_group": "P-1", "share_of_atoms": 0.375, "formation_energy_eV_per_atom": -2.462, "structure_is_from": "our own calculations"}, {"formula": "RhF3", "space_group": "R-3c", "share_of_atoms": 0.167, "formation_energy_eV_per_atom": -1.811, "structure_is_from": "the Materials Project"}], "energy_above_that_mixture_meV_per_atom": -22}, "notes_on_the_results": {"notes": ["The crystal's relaxation moved far from the starting structure.", "Through its 6 F, Ca shares corners with 6 Rh. Through its 6 F, Rh shares corners with 6 Ca.", "Without a learned potential's first steps, DFT ends in a similar structure, which isn't clearly lower.", "The crystal lies 7 meV per atom above another structure of this formula, one from the Materials Project in space group R-3. That structure has a formation energy of −2.672 eV per atom and 14.5 Å³ per atom, and is listed with 8 atoms in its primitive cell. On its own mesh of k-points, that structure's gap is 0.4 eV in r²SCAN (a full calculation may find another magnetic order, and a gap that differs by about 1 eV). The Materials Project or the COD lists a sample in that space group.", "Without a U, the gap in r²SCAN of a compound with moments on an open d shell can be several times too narrow."]}, "run_times": {"relaxation_and_ground_state": ["The learned potential PET-MAD, first guess at the structure, which DFT may not use (8 atoms): 13 s on 4 vCPUs (AMD EPYC).", "r²SCAN single point, 18 runs (8 atoms): from 6 s (144 k-points, light settings) to 15 s (72 k-points, spin-polarised) on 4 vCPUs (AMD EPYC), summing to 3.1 min.", "r²SCAN single point, 20 runs (spin-polarised): from 5 s (16 atoms, 72 k-points, light settings) to 31 s (16 atoms, 192 k-points) on 16 vCPUs, summing to 3.0 min.", "r²SCAN relaxation, 5 runs (spin-polarised): from 9 s (8 atoms, 144 k-points, 3 steps) to 21 s (16 atoms, 72 k-points, 10 steps) on 16 vCPUs (AMD EPYC), summing to 74 s.", "r²SCAN relaxation (8 atoms, 4×4×4 k-mesh, spin-polarised, 2 steps): 11 s on 4 vCPUs (AMD EPYC).", "r²SCAN single point with band energies, 2 runs (16 atoms, 192 k-points, spin-polarised): 32 s (bands at 48 k-points) and 52 s (bands at 274 k-points) on 16 vCPUs (AMD EPYC).", "Together these used 1.7 vCPU-hours."]}}